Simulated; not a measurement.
{"formula": "ScZr2InN", "space_group": "P4/mmm", "property": "Bader charges", "method": {"name": "r²SCAN, with Bader's analysis of the density", "program": "our DFT code", "known_error": "In our tests on over 100 crystals, our DFT code's and VASP's mean charges of an element differed by 0.01 e in the median, and by about 0.3 e at most, in perchlorates, where our DFT code's match a calculation with all the electrons."}, "notes": ["A Bader charge is not an oxidation state: in a salt it's usually smaller, and in an alloy it also counts how the atoms share the space.", "Our own script averages the atoms' charges, and gives any maximum of the density on a bond between two like atoms of a non-metal or metalloid to those atoms.", "Electrons between the atoms, as in an electride, count as an atom's unless the density has a maximum there."], "values": {"mean_charges_e": {"Sc": 1.44, "Zr": 1.21, "In": -1.78, "N": -2.08}, "mean_basin_volumes_Å3": {"Sc": 11.6, "Zr": 16.8, "In": 31.9, "N": 13.2}}, "structure": {"cell": {"a": 4.501, "c": 4.458}, "sites": [["Sc", "1a", 0, 0, 0], ["Zr", "2e", 0, 0.5, 0.5], ["In", "1c", 0.5, 0.5, 0], ["N", "1b", 0, 0, 0.5]], "relaxed_in": "r²SCAN", "starting_structure": "a calculated one from the Alexandria database"}, "ground_state": {"method": "r²SCAN", "program": "our DFT code", "energy_above_hull_meV_per_atom": 63, "magnetic_order": "none"}, "run_times": {"this_property": ["Our DFT code, r²SCAN single point with Bader charges (5 atoms, 972 k-points): 13 s on 4 vCPUs (AMD EPYC)."]}}